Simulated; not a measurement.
{"formula": "MgFe2O4", "space_group": "Cmcm", "property": "band gap", "method": {"name": "HSE06, without phonons or spin–orbit coupling", "program": "dft", "known_error": "In our tests on 44 magnetic insulators of 3d metals, HSE06 missed the measured gap, mostly an edge of absorption, by 0.7 eV on average, and was usually too wide."}, "notes": ["Whether the gap is direct is judged in the zone of the magnetic cell, which is twice as large as the crystal's primitive cell and folds its bands.", "Excitations within a partly filled d shell can absorb light far below this gap.", "The remaining notes are on the crystal's structure and ground state.", "r²SCAN+U can choose the wrong magnetic order, or give one to a crystal that really has none."], "structure": {"cell": {"a": 2.89, "b": 9.626, "c": 9.823}, "sites": [["Mg", "4c", 0, 0.1142, 0.25], ["Fe", "8f", 0, 0.368, 0.0754], ["O", "4a", 0, 0, 0], ["O", "4c", 0, 0.4627, 0.25], ["O", "8f", 0, 0.2735, 0.6158]], "relaxed_in": "r²SCAN+U (U = 2.5 eV on Fe)", "starting_structure": "a calculated one from the Open Quantum Materials Database"}, "values": {"band_gap_eV": 2.66, "gap_type": "direct", "least_direct_gap_eV": 2.66, "sizes_of_the_largest_moments_within_atomic_spheres_μB": {"Fe": 3.96, "O": 0.3}}, "measured": ["Measured on MgFe2O4 (spinel, Fd-3m): ordered moment 2.48 μB (for Fe, Fe3+ on octahedral B site, 14 mol% Mg on A sites, neutron diffraction).", "Measured on MgFe2O4 (spinel, Fd-3m): ordered moment 3.89 μB (for Fe, Fe3+ on tetrahedral A site, 14 mol% Mg on A sites, neutron diffraction)."], "ground_state": {"method": "r²SCAN+U", "program": "dft", "energy_above_hull_meV_per_atom": 100, "band_gap_eV": 1.78, "magnetic_order": "antiferromagnetic"}, "notes_on_the_results": {"notes": ["The remaining notes are on the crystal's structure and ground state.", "The crystal lies 100 meV per atom above another structure of this formula, one from the Materials Project in space group P4_122."]}, "run_times": {"this_property": ["HSE06 single point with band energies (28 atoms, 32 k-points, bands at 1 k-point, spin-polarised): 60 s on 16 vCPUs (AMD EPYC)."]}}